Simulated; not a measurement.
{"formula": "C9H3DyO6", "space_group": "P4_322", "property": "orbital make-up of the electronic states", "method": {"name": "r²SCAN+rVV10, with Löwdin's projections of the states", "program": "our DFT code", "known_error": "In our tests on 61 crystals, our DFT code and VASP agreed within 0.05 eV on a centre and 1 point on a share nine times in ten, but another choice of orbitals often changes a share by 10 to 60% of itself, and typically moves a centre by 0.1 eV, or by 0.3 for an early metal's d and 0.7 for a metal's p."}, "notes": ["Our DFT code projects the states on free atoms' orbitals, made orthogonal by Löwdin's method, and our own script averages over energy, so counts and shares are approximate.", "A shell's centre is the mean energy of the middle 80% of its filled states, over all its element's atoms, and its marks are the means around their 10% and 90% points. Its count includes its share of the bonds, so a formally empty shell has one too.", "What a shell has below the lowest energy that is counted, as in the 2s bands of N, O and F, is left out, so its count can be short.", "Energies are from the valence-band top, and states are counted down to −12 eV. A shell may have gaps between its marks, so its centre is a mean and needn't be a level. Weight in a distant band can pull a mark far out, and the centre too.", "The shares of the highest filled and the lowest empty state are means over any states that are degenerate with them. Those within 0.3 eV can differ, since a flatter band nearby can outweigh that state.", "The rest of the states lies in shells that aren't named, such as most elements' outer s, or in no orbital, as between the atoms. Most metals' empty p shells aren't projected on, so their neighbours' counts and shares take in part of that weight.", "The d shell of Dy is wide enough to take in part of the neighbours' states, so its weight in the filled states can be too high.", "The remaining notes are on the crystal's structure and ground state.", "Dy is calculated as trivalent, with its 4f electrons held in the core, so their moment and levels are left out. Its PAW file is pslibrary's, regenerated with an added f projector that was set by agreement with VASP.", "The gap in r²SCAN+rVV10 is usually too narrow, but the 4f levels that are left out, above all Pr's and Tb's, can really lie inside a wide gap, and make the real one narrower still."], "values": {"filled_shells": {"Dy 5d": {"electrons_per_atom": 1.2, "centre_eV": -3.77, "lower_mark_eV": -7.5, "upper_mark_eV": -0.8}, "H 1s": {"electrons_per_atom": 0.7, "centre_eV": -5.05, "lower_mark_eV": -9.5, "upper_mark_eV": -2.8}, "C 2p": {"electrons_per_atom": 2.5, "centre_eV": -4.43, "lower_mark_eV": -9.3, "upper_mark_eV": -0.5}, "O 2p": {"electrons_per_atom": 4.7, "centre_eV": -2.74, "lower_mark_eV": -6.6, "upper_mark_eV": -0.4}}, "shares_within_0.3_eV_of_the_valence_band_top_percent": {"O 2p": 52, "C 2p": 45, "Dy 5d": 1, "the rest": 2}, "shares_within_0.3_eV_of_the_conduction_band_bottom_percent": {"C 2p": 77, "O 2p": 15, "Dy 5d": 4, "the rest": 3}, "shares_of_the_highest_filled_state_percent": {"O 2p": 67, "C 2p": 32, "the rest": 1}, "shares_of_the_lowest_empty_state_percent": {"C 2p": 73, "Dy 5d": 13, "O 2p": 11, "the rest": 3}}, "structure": {"cell": {"a": 10.287, "c": 13.755}, "sites": [["Dy", "4c", 0.1214, 0.1214, 0.625], ["H", "4a", 0, 0.1127, 0], ["H", "8d", 0.0715, 0.4733, 0.8536], ["C", "4a", 0, 0.2177, 0], ["C", "4a", 0, 0.4872, 0], ["C", "4a", 0, 0.6323, 0], ["C", "8d", 0.0381, 0.2847, 0.917], ["C", "8d", 0.0402, 0.4201, 0.9174], ["C", "8d", 0.0728, 0.2105, 0.8282], ["O", "8d", 0.0826, 0.2688, 0.7482], ["O", "8d", 0.0864, 0.3117, 0.5494], ["O", "8d", 0.0883, 0.0888, 0.4155]], "relaxed_in": "r²SCAN+rVV10", "starting_structure": "a measured one from the Crystallography Open Database"}, "ground_state": {"method": "r²SCAN+rVV10", "program": "our DFT code", "energy_above_hull_meV_per_atom": 190, "magnetic_order_without_4f_moments": "none"}, "run_times": {"this_property": ["Our DFT code, r²SCAN+rVV10 single point with density of states (76 atoms, 3×3×3 k-mesh, 144-point k-mesh for the density of states): 7.3 min on 16 vCPUs (AMD EPYC)."]}}